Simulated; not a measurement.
{"formula": "C16H12N4S2", "space_group": "P-1", "property": "Bader charges", "method": {"name": "r²SCAN+rVV10, with Bader's analysis of the density", "program": "our DFT code", "known_error": "In our tests on over 100 crystals, our DFT code's and VASP's mean charges of an element differed by 0.01 e in the median, and by about 0.3 e at most, in perchlorates, where our DFT code's match a calculation with all the electrons."}, "notes": ["Sites are numbered by element in the order of the structure's list, and are given only where an element's atoms differ by 0.05 e or more.", "A Bader charge is not an oxidation state: in a salt it's usually smaller, and in an alloy it also counts how the atoms share the space.", "Our own script averages the atoms' charges, and gives any maximum of the density on a bond between two like atoms of a non-metal or metalloid to those atoms."], "caution": "The crystal's structure or ground state is in some doubt; see the notes after the results.", "structure": {"cell": {"a": 7.124, "b": 8.649, "c": 11.787, "alpha": 84.25, "beta": 79.31, "gamma": 82.04}, "sites": [["C", "2i", 0.0053, 0.3191, 0.424], ["C", "2i", 0.0326, 0.4723, 0.4446], ["C", "2i", 0.0836, 0.4535, 0.9627], ["C", "2i", 0.076, 0.2708, 0.3126], ["C", "2i", 0.0897, 0.7769, 0.4833], ["C", "2i", 0.1276, 0.5689, 0.3542], ["C", "2i", 0.1538, 0.7234, 0.3764], ["C", "2i", 0.1944, 0.505, 0.2475], ["C", "2i", 0.3093, 0.9849, 0.7534], ["C", "2i", 0.3269, 0.2387, 0.6745], ["C", "2i", 0.4019, 0.9214, 0.6499], ["C", "2i", 0.413, 0.1911, 0.565], ["C", "2i", 0.4136, 0.0426, 0.0379], ["C", "2i", 0.4464, 0.7572, 0.6371], ["C", "2i", 0.454, 0.028, 0.5537], ["C", "2i", 0.4636, 0.2964, 0.4662], ["H", "2i", 0.0773, 0.7223, 0.0174], ["H", "2i", 0.0596, 0.1546, 0.2908], ["H", "2i", 0.1131, 0.8931, 0.5002], ["H", "2i", 0.1487, 0.241, 0.8904], ["H", "2i", 0.2262, 0.7965, 0.3062], ["H", "2i", 0.261, 0.9088, 0.8292], ["H", "2i", 0.2719, 0.5729, 0.1757], ["H", "2i", 0.2978, 0.3624, 0.6901], ["H", "2i", 0.324, 0.2548, 0.1058], ["H", "2i", 0.4063, 0.6763, 0.7113], ["H", "2i", 0.4275, 0.4209, 0.475], ["H", "2i", 0.4483, 0.7668, 0.9872], ["N", "2i", 0.0526, 0.3127, 0.9455], ["N", "2i", 0.1688, 0.3607, 0.2278], ["N", "2i", 0.2767, 0.1385, 0.7652], ["N", "2i", 0.4297, 0.188, 0.053], ["S", "2i", 0.2191, 0.9541, 0.0954], ["S", "2i", 0.2893, 0.5293, 0.9098]], "relaxed_in": "r²SCAN+rVV10", "starting_structure": "a measured one from the Crystallography Open Database"}, "values": {"mean_charges_e": {"C": 0.17, "H": 0.22, "N": -1.32, "S": -0.02}, "charges_of_unlike_sites_e": {"C1": -0.01, "C2": -0.02, "C3": 0.35, "C4": 0.56, "C5": -0.03, "C6": -0.01, "C7": -0.03, "C8": 0.56, "C9": 0.57, "C10": 0.56, "C11": -0.01, "C12": -0.01, "C13": 0.33, "C14": -0.03, "C15": -0.03, "C16": -0.03, "H1": 0.46, "H2": 0.08, "H3": 0.05, "H4": 0.53, "H5": 0.09, "H6": 0.09, "H7": 0.09, "H8": 0.07, "H9": 0.52, "H10": 0.09, "H11": 0.05, "H12": 0.46}, "mean_basin_volumes_Å3": {"C": 10.0, "H": 5.4, "N": 15.3, "S": 32.1}}, "ground_state": {"method": "r²SCAN+rVV10", "program": "our DFT code", "energy_above_hull_meV_per_atom": 179, "magnetic_order": "none"}, "notes_on_the_results": {"notes": ["The remaining notes are on the crystal's structure and ground state.", "In our tests on crystals of molecules, so narrow a gap in r²SCAN+rVV10 was typically 25 to 40% narrower than HSE06's, which may itself be too narrow."]}, "run_times": {"this_property": ["Our DFT code, r²SCAN+rVV10 single point with Bader charges (68 atoms, 72 k-points): 40 s on 16 vCPUs (AMD EPYC)."]}}